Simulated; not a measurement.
{"formula": "YMnAl5", "space_group": "P4/mmm", "property": "orbital make-up of the electronic states", "method": {"name": "r²SCAN, with Löwdin's projections of the states", "program": "our DFT code", "known_error": "In our tests on 61 crystals, our DFT code and VASP agreed within 0.05 eV on a centre and 1 point on a share nine times in ten, but another choice of orbitals often changes a share by 10 to 60% of itself, and typically moves a centre by 0.1 eV, or by 0.3 for an early metal's d and 0.7 for a metal's p."}, "notes": ["Our DFT code projects the states on free atoms' orbitals, made orthogonal by Löwdin's method, and our own script averages over energy, so counts and shares are approximate.", "A shell's centre is the mean energy of the middle 80% of its filled states, over all its element's atoms, and its marks are the means around their 10% and 90% points. Its count includes its share of the bonds, so a formally empty shell has one too.", "Energies are from the Fermi level, and states are counted down to −12 eV, or −17 for Y 4d and Al 3p. A shell may have gaps between its marks, so its centre is a mean and needn't be a level. Weight in a distant band can pull a mark far out, and the centre too.", "Densities of states are of both spins, and are converged to about 5%, except beside narrow peaks and in dips. Those at the Fermi level are averaged over about 0.1 eV, so beside a steep edge they take in its tail.", "The rest of the states lies in shells that aren't named, such as most elements' outer s, or in no orbital, as between the atoms. Most metals' empty p shells aren't projected on, so their neighbours' counts and shares take in part of that weight.", "The d shell of Y is wide enough to take in part of the neighbours' states, so its weight in the filled states and at the Fermi level can be too high.", "The remaining notes are on the crystal's structure and ground state.", "r²SCAN can give a metal moments that are too large, or that the real one lacks, and can choose the wrong order."], "values": {"filled_shells": {"Y 4d": {"electrons_per_atom": 2.6, "centre_eV": -2.45, "lower_mark_eV": -5.7, "upper_mark_eV": -0.6}, "Mn 3d": {"electrons_per_atom": 6.0, "centre_eV": -2.08, "lower_mark_eV": -3.6, "upper_mark_eV": -0.6}, "Al 3p": {"electrons_per_atom": 2.1, "centre_eV": -3.1, "lower_mark_eV": -6.9, "upper_mark_eV": -0.8}}, "states_at_the_fermi_level_per_eV_per_atom": 0.43, "mean_states_per_eV_per_atom_in_ranges_from_the_fermi_level": {"−1.5 to 0 eV": 0.53, "−0.3 to 0 eV": 0.37, "0 to 0.3 eV": 0.37, "0 to 1.5 eV": 0.39}, "shares_at_the_fermi_level_percent": {"Al 3p": 43, "Mn 3d": 33, "Y 4d": 15, "the rest": 9}, "states_at_the_fermi_level_per_eV_per_atom_of_its_element": {"Y 4d": 0.46, "Mn 3d": 0.99, "Al 3p": 0.26}}, "structure": {"cell": {"a": 4.298, "c": 6.886}, "sites": [["Y", "1a", 0, 0, 0], ["Mn", "1b", 0, 0, 0.5], ["Al", "1c", 0.5, 0.5, 0], ["Al", "4i", 0, 0.5, 0.307]], "relaxed_in": "r²SCAN", "starting_structure": "a calculated one from the Alexandria database"}, "ground_state": {"method": "r²SCAN", "program": "our DFT code", "energy_above_hull_meV_per_atom": 70, "magnetic_order": "antiferromagnetic"}, "notes_on_the_results": {"notes": ["Within 1.5 eV of the Fermi level the density of states, per eV and atom and averaged over about 0.1 eV, is highest (0.84) at −0.80 eV. Within 1.5 eV of the Fermi level it is lowest (0.28) at +0.40 eV."]}, "run_times": {"this_property": ["Our DFT code, r²SCAN single point with density of states (14 atoms, 180 k-points, 1,210-point k-mesh for the density of states, spin-polarised): 32 s on 16 vCPUs (AMD EPYC)."]}}